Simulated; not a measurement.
{"formula": "CaAl12O19", "space_group": "P6_3/mmc", "property": "surface energy and band edges", "of": {"face": "(1 0 -1 2)", "termination": "half a plane of Al, with AlO at 0.25 Å beneath it as cut"}, "method": {"name": "r²SCAN on a slab, with HSE06 for the band edges that are marked so", "program": "dft", "known_error": "In our tests on ten faces, ionisation energies were on average 0.4 eV off in HSE06 and 0.8 in r²SCAN, and up to 1.1 and 1.7 too low (MgO), and seven faces' affinities 0.3 and 0.4 eV off on average, and up to 0.9 and 1.2; the surface energy is untested."}, "notes": ["The band edges given are the crystal's own.", "The surface stress is rough: in our test on one face of a metal, it went from 0.8 to 1.9 N/m with the mesh and the thickness.", "The cut leaves half of one plane on each side, and a face that ends in a whole plane can have very different values.", "The cut breaks 16.6 Al–O (1.75 to 2.18 Å) and 4.5 Ca–O (2.70 to 2.78 Å) bonds per nm², for the two new faces together.", "The slab is bare and stoichiometric. A learned potential (PET-OMat) chose its cut and starting positions, from which r²SCAN relaxed it, with its middle held. A reconstruction may have been missed.", "The remaining notes are on the crystal's structure and ground state.", "The gap in r²SCAN is typically 20 to 30% too narrow, by our tests."], "caution": "Some of these results are doubtful; see the notes after them.", "structure": {"cell": {"a": 5.562, "c": 21.819}, "sites": [["Ca", "2c", "1/3", "2/3", 0.25], ["Al", "2a", 0, 0, 0], ["Al", "2b", 0, 0, 0.25], ["Al", "4f", "1/3", "2/3", 0.5283], ["Al", "4f", "1/3", "2/3", 0.6912], ["Al", "12k", 0.1683, 0.3366, 0.1095], ["O", "4e", 0, 0, 0.1501], ["O", "4f", "1/3", "2/3", 0.0546], ["O", "6h", 0.8184, 0.6368, 0.25], ["O", "12k", 0.155, 0.31, 0.5523], ["O", "12k", 0.4966, 0.9932, 0.1494]], "relaxed_in": "r²SCAN", "starting_structure": "a calculated one from the Materials Project", "slab": {"atoms": 320, "thickness_A": 22.0, "surface_cell": {"a": 5.56, "b": 23.85, "gamma": 90.0}}}, "values": {"surface_energy_J_per_m2": 2.44, "ionisation_energy_eV": 6.48, "electron_affinity_eV": 1.06, "ionisation_energy_hse06_eV": 7.08, "electron_affinity_hse06_eV": 0.69, "work_function_eV": 5.08, "gap_at_face_eV": 0.0, "tensile_surface_stress_averaged_over_directions_N_per_m": -1.0, "outer_atoms_move_out_from_slab_middle_A": {"Al": -0.61}}, "ground_state": {"method": "r²SCAN", "program": "dft", "energy_above_hull_meV_per_atom": 3, "magnetic_order": "none"}, "notes_on_the_results": {"notes": ["Relaxing forms new Al–O bonds of 1.86 Å in place of severed ones.", "It moves Al atoms by up to 1.2 Å, so the values are of a face that has rearranged, and may no longer end as it was cut.", "The face has states of its own at the Fermi level. Moments or a larger reconstruction could open a gap and lower the energy.", "HSE06 was run on a mesh that is coarse for a slab with no gap, so its band edges are less sure.", "The surface stress isn't converged with thickness: a thinner slab gives -1.4 N/m."]}, "run_times": {"this_property": ["The learned potential PET-OMat, first guess at the structure, which DFT may not use (64 atoms): 12 s on 4 vCPUs (AMD EPYC).", "The learned potential PET-OMat, screening and relaxations of candidate slabs, 10 runs: from 10 s (at most 128 atoms) to 12 min (at most 200 atoms, 4 faces) on 16 vCPUs (AMD EPYC), summing to 56 min.", "r²SCAN single point, 18 runs: from 27 s (192 atoms, 3 k-points, cell with vacuum) to 25 min (320 atoms, 30 k-points, cell with vacuum) on 16 vCPUs, summing to 1.7 h.", "r²SCAN single point, 4 runs (64 atoms): from 26 s (20 k-points) to 32 s (24 k-points) on 4 vCPUs (AMD EPYC), summing to 2.0 min.", "r²SCAN single point, 2 runs (320 atoms, 30 k-points, cell with vacuum): 19 to 20 min each on 32 vCPUs (AMD EPYC).", "r²SCAN relaxation in a fixed cell, 9 runs (cell with vacuum): from 68 s (192 atoms, 3 k-points, 7 steps) to 28 min (320 atoms, 14 k-points, 8 steps) on 16 vCPUs (AMD EPYC), summing to 60 min.", "r²SCAN single point with band energies, 2 runs (320 atoms, bands at 13 k-points, cell with vacuum): 7.3 min (4 k-points) and 11 min (30 k-points) on 16 vCPUs (AMD EPYC).", "r²SCAN single point with band energies (64 atoms, 16 k-points, bands at 1 k-point): 16 s on 4 vCPUs (AMD EPYC).", "r²SCAN single point with band energies (320 atoms, 30 k-points, bands at 12 k-points, cell with vacuum): 24 min on 32 vCPUs (AMD EPYC).", "HSE06 single point (64 atoms, 16 k-points): 20 s on 16 vCPUs (AMD EPYC).", "HSE06 single point, 2 runs (192 atoms, cell with vacuum): 2.0 h (3 k-points) and 2.8 h (4 k-points) on 32 vCPUs (Intel Xeon).", "Together these used 250 vCPU-hours.", "These runs were for 6 cuts of its faces together."]}}